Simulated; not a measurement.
{"formula": "FePO4", "space_group": "Pbca", "property": "magnetic ordering temperature, exchange couplings and magnons", "method": {"name": "r²SCAN+U (U = 2.5 eV on Fe) fit to collinear orders' energies, with a classical Monte Carlo", "program": "The DFT code and UppASD 6.0.2", "known_error": "On oxides and fluorides with a U it was mostly too low, and came within a quarter of the measured ordering temperature for 7 of 9 in our first test but only 1 of 11 in a second, where it gave 0.1 to 2 times the measured one, and it was far too high for a ferromagnetic iodide."}, "notes": ["These values belong to the calculated collinear order, which may well not be the real one, and another order would have others.", "The couplings are from the energies of collinear orders, with the relaxed crystal held. 13 runs were made, in cells of up to 96 atoms. The k-meshes have 8 to 27 points.", "The model leaves out anisotropy, which can hold a collinear order against a small gain.", "The Curie–Weiss temperature is much rougher than an ordering temperature, and can have the wrong sign where couplings compete.", "A coupling's neighbours are the number of such pairs that an atom of its first site has, on average.", "With the same couplings, quantum spins S would have mean-field and Curie–Weiss temperatures (S + 1)/S times as large as these classical ones.", "With a U the couplings and magnons may still be too strong. Classical spins order too low, which can hide that in the temperature.", "The remaining notes are on the crystal's structure and ground state.", "A real form can lie above another if it is made at high pressure or temperature. DFT can also misrank two forms, as r²SCAN puts rutile above anatase, and hcp Co above bcc.", "In our tests on oxides, the gap in r²SCAN with a U missed measured ones by 0.5 eV on average, and was about as often too wide as too narrow.", "r²SCAN+U can choose the wrong magnetic order, or give one to a crystal that really has none."], "caution": "Some of these results are doubtful; see the notes after them.", "structure": {"cell": {"a": 8.724, "b": 9.284, "c": 9.416}, "sites": [["Fe", "8c", 0.0688, 0.2126, 0.1015], ["P", "8c", 0.1179, 0.6166, 0.6774], ["O", "8c", 0.0202, 0.1578, 0.9161], ["O", "8c", 0.1029, 0.6954, 0.8199], ["O", "8c", 0.1178, 0.0463, 0.204], ["O", "8c", 0.2325, 0.1586, 0.6033]], "relaxed_in": "r²SCAN+U (U = 2.5 eV on Fe)", "starting_structure": "a measured one from the Crystallography Open Database"}, "values": {"neel_temperature_K": null, "mean_field_temperature_K": null, "curie_weiss_temperature_K": -90, "model_keeps_the_order": false, "magnon_bandwidth_meV": null, "mean_spins_with_what_they_induce_μB": {"Fe": 5.0}, "chief_couplings": [{"pair": "Fe–Fe", "distance_Å": 4.55, "neighbours": 1, "spins": "opposed", "J_meV": -4.29}, {"pair": "Fe–Fe", "distance_Å": 4.76, "neighbours": 2, "spins": "parallel", "J_meV": -0.89}, {"pair": "Fe–Fe", "distance_Å": 4.81, "neighbours": 2, "spins": "opposed", "J_meV": -0.94}, {"pair": "Fe–Fe", "distance_Å": 5.18, "neighbours": 2, "spins": "opposed", "J_meV": -1.67}, {"pair": "Fe–Fe", "distance_Å": 5.55, "neighbours": 2, "spins": "opposed", "J_meV": -3.57}, {"pair": "Fe–Fe", "distance_Å": 5.62, "neighbours": 2, "spins": "parallel", "J_meV": -2.39}]}, "measured": ["Measured on FePO4 (trigonal, P3121): Curie-Weiss temperature -60 K."], "ground_state": {"method": "r²SCAN+U", "program": "dft", "energy_above_hull_meV_per_atom": 30, "magnetic_order": "antiferromagnetic"}, "notes_on_the_results": {"notes": ["They are fitted to E = −Σ J e·e over pairs of unit vectors, so a positive J favours parallel spins. There are 7 couplings, out to 5.8 Å, which take in those of longer bonds. Of the couplings, 1 is too small to tell from none, and taken as none. The fit misses the energies by 0.02 meV per spin, where those energies span 17 meV per spin.", "All of one atom's couplings add up to: Fe +10.1 meV. In such a sum each counts as positive where it favours this order. In the model, parallel spins lie 17 meV per spin above this order, with the structure held.", "Cooled in UppASD, the model ends in a spiral or canted state, 0.35 meV per spin below this order. That gain is 6.5% of the cooled state's energy. In that state the Fe–Fe pairs at 5.18 Å that are opposed in this order have a mean cosine of −0.38, and the Fe–Fe pairs at 5.62 Å that are parallel in this order have a mean cosine of −0.04.", "In a classical Monte Carlo (UppASD) the cooled state orders at 17 K, against 42 K in mean field. Since that state isn't the collinear order that was calculated, neither of its temperatures is given as a value.", "The remaining notes are on the crystal's structure and ground state.", "The crystal lies 30 meV per atom above another structure of this formula, one from the Materials Project in space group P-1.", "Another structure of this formula, a measured one (COD 1518115) in space group P3_121, lies 13 meV per atom below the crystal."]}, "run_times": {"this_property": ["r²SCAN+U single point, 13 runs (spin-polarised): from 20 s (96 atoms, 8 k-points) to 54 s (96 atoms, 2×2×2 k-mesh) on 16 vCPUs, summing to 7.2 min.", "UppASD, classical Heisenberg Monte Carlo temperature scan with the model's ground state (8 spins and 44 couplings per cell, supercells of some thousands of spins): 21 s on 16 vCPUs (Intel Xeon).", "Together these used 2.0 vCPU-hours."]}}